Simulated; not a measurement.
{"formula": "Y4RhPt3", "space_group": "Pmm2", "property": "relaxed structure and formation energy", "method": {"name": "r²SCAN", "program": "our DFT code", "known_error": "On alloys and other crystals with few anions or none in our tests, it missed measured formation enthalpies by 0.05 eV per atom and volumes by 1.5% on average. Its competing phases and elements may have used any of our builds. Put on one zero, their energies agreed within 0.13 meV per atom in nine of ten, but about one magnetic run in fifty ended in another state."}, "notes": ["A learned potential took the relaxation's first steps, and DFT finished it. No distortion of lower symmetry was looked for, except any that an order of spins or orbitals brings, so the crystal may be unstable against one.", "The values with spin–orbit coupling rest on a further run, with no atom moved. All the others leave it out. In our tests on six compounds, our DFT code and VASP differed by 0.01 eV per atom on average in the coupling's effect on the formation energy.", "The hull is built from a list of measured and predicted phases of these elements, in the same method. Most of those were relaxed by a learned potential and then loosely by DFT, which in a few left the potential's cell as it was.", "In our tests the cohesive energies of 22 transition metals missed by 0.4 eV per atom on average, and a compound carries its elements' errors in proportion.", "The states at the Fermi level are averaged over about 0.1 eV.", "A label such as Y1 counts that element's sites, in the structure's order.", "The formation energy is relative to hcp Y (ferromagnetic in r²SCAN, unlike the real metal; the moments lower that metal by about 40 meV per Y atom), fcc Rh and fcc Pt.", "Our list of phases has no other structure of this formula, so none was compared."], "structure": {"cell": {"a": 3.788, "b": 4.374, "c": 10.559}, "sites": [["Y", "1a", 0, 0, 0], ["Y", "1b", 0, 0.5, 0.2845], ["Y", "1c", 0.5, 0, 0.5091], ["Y", "1d", 0.5, 0.5, 0.7826], ["Rh", "1a", 0, 0, 0.7341], ["Pt", "1b", 0, 0.5, 0.5602], ["Pt", "1c", 0.5, 0, 0.2313], ["Pt", "1d", 0.5, 0.5, 0.0587]], "relaxed_in": "r²SCAN", "before_relaxation": {"source": "a calculated one from the Alexandria database", "space_group": "Pmm2", "cell": {"a": 3.789, "b": 4.434, "c": 10.583}, "sites": [["Y", "1a", 0, 0, 0], ["Y", "1b", 0, 0.5, 0.2826], ["Y", "1c", 0.5, 0, 0.5066], ["Y", "1d", 0.5, 0.5, 0.782], ["Rh", "1a", 0, 0, 0.7312], ["Pt", "1b", 0, 0.5, 0.5588], ["Pt", "1c", 0.5, 0, 0.2299], ["Pt", "1d", 0.5, 0.5, 0.0575]]}}, "values": {"formation_energy_eV_per_atom": -1.211, "energy_above_hull_meV_per_atom": 21, "cohesive_energy_eV_per_atom": 6.08, "band_gap_eV": 0.0, "states_at_fermi_level_per_eV_per_atom": 0.7, "unenhanced_sommerfeld_coefficient_mJ_per_K2_per_mol_of_atoms": 1.66, "density_g_per_cm3": 9.91, "volume_Å3_per_atom": 21.87, "magnetic_order": "none", "formation_energy_with_spin_orbit_eV_per_atom": -1.184, "band_gap_with_spin_orbit_eV": 0.0, "states_at_fermi_level_with_spin_orbit_per_eV_per_atom": 0.68, "dimensions_of_bonding": 3, "is_polar": true, "nearest_neighbours_Å": {"Y–Rh": 2.81, "Pt–Pt": 2.85, "Rh–Pt": 2.86, "Y–Pt": 2.91}, "neighbours": {"Y1": "1 Rh at 2.81 Å, 6 Pt (4 at 2.96 and 2 at 3.09 Å) and 8 Y (4 at 3.69, 2 at 3.72 and 2 at 3.79 Å)", "Y2": "7 Pt (1 at 2.91, 4 at 2.95 and 2 at 3.05 Å)", "Y3": "5 Pt (1 at 2.93 and 4 at 2.94 Å), 2 Rh at 3.04 Å and 2 Y at 3.62 Å", "Y4": "3 Pt (1 at 2.92 and 2 at 3.02 Å), 4 Rh at 2.94 Å and 8 Y (2 at 3.62, 4 at 3.69 and 2 at 3.79 Å)", "Rh": "7 Y (1 at 2.81, 4 at 2.94 and 2 at 3.04 Å) and 2 Pt at 2.86 Å", "Pt1": "2 Rh at 2.86 Å and 7 Y (1 at 2.91, 4 at 2.94 and 2 at 3.02 Å)", "Pt2 and Pt3": "2 Pt at 2.85 Å and 7 Y at 2.92 to 3.09 Å"}, "shortest_distances_of_other_pairs_Å": {"Rh–Rh": 3.79}, "lowest_mixture_of_other_formulas": [{"formula": "YPt", "space_group": "Pnma", "share_of_atoms": 0.75, "formation_energy_eV_per_atom": -1.351, "structure_is_from": "the Materials Project"}, {"formula": "YRh", "space_group": "Pm-3m", "share_of_atoms": 0.25, "formation_energy_eV_per_atom": -0.874, "structure_is_from": "the Materials Project"}], "energy_above_that_mixture_meV_per_atom": 21}, "notes_on_the_results": {"notes": ["The relaxed crystal is itself among the listed phases, one from Alexandria.", "No lower state came from starting with parallel or opposed spins."]}, "run_times": {"relaxation_and_ground_state": ["The learned potential PET-MAD, first guess at the structure, which DFT may not use (8 atoms): 17 s on 4 vCPUs (AMD EPYC).", "Our DFT code, r²SCAN single point, 13 runs (8 atoms): from 14 s (192 k-points, light settings) to 33 s (528 k-points) on 4 vCPUs (AMD EPYC), summing to 5.3 min.", "Our DFT code, r²SCAN relaxation (8 atoms, 210 k-points, 6 steps): 12 s on 16 vCPUs (AMD EPYC).", "Our DFT code, r²SCAN single point with band energies (8 atoms, 252 k-points, bands at 237 k-points): 12 s on 16 vCPUs (AMD EPYC).", "Our DFT code, r²SCAN single point with density of states (8 atoms, 120 k-points, 960-point k-mesh for the density of states): 13 s on 16 vCPUs (AMD EPYC).", "Our DFT code, r²SCAN+SOC single point with density of states (8 atoms, 120 k-points, 960-point k-mesh for the density of states): 27 s on 16 vCPUs (AMD EPYC).", "Together these used 39 vCPU-minutes."]}}